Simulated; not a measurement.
{"formula": "SrHfN2", "space_group": "R-3m", "property": "large polarons", "method": {"name": "r²SCAN, by Fröhlich's model and Feynman's solution of it, from the band masses, the Born charges and the vibrations at Γ", "program": "dft", "known_error": "In our tests on six simple semiconductors and halides, the electrons' coupling lay within 20% of the value that follows from measurements in five (listed by Devreese, arXiv:cond-mat/0004497) and was half of it in CuCl (whose measured phonon we took from memory), and holes, edges of d or f bands and compounds of Pb, Bi or Po weren't tested."}, "notes": ["Spin–orbit coupling is left out. Where an edge is made of the levels of Hf, other than s levels, it can change that carrier's mass severalfold, and the other values change with the mass.", "Masses are in electron masses, at the polar phonons' energy from each band edge, and α is the Fröhlich coupling. The model leaves out short-range forces, which can trap a carrier whatever its α.", "Here k is in the reciprocal vectors of the cell that is given.", "The remaining notes are on the crystal's structure and ground state.", "A real form can lie above another if it is made at high pressure or temperature. DFT can also misrank two forms, as r²SCAN puts rutile above anatase, and hcp Co above bcc."], "caution": "Some of these results are doubtful; see the notes after them.", "values": {"electron_frohlich_coupling": 0.888, "electron_polaron_binding_meV": 58, "electron_polaron_mass_m_e": 0.34, "hole_frohlich_coupling": 1.13, "hole_polaron_binding_meV": 74, "hole_polaron_mass_m_e": 0.65, "mean_longitudinal_polar_phonon_meV": 65}, "structure": {"cell": {"a": 3.341, "c": 17.712}, "sites": [["Sr", "3a", 0, 0, 0], ["Hf", "3b", 0, 0, 0.5], ["N", "6c", 0, 0, 0.2328]], "relaxed_in": "r²SCAN", "starting_structure": "a calculated one from the Materials Project"}, "ground_state": {"method": "r²SCAN", "program": "dft", "energy_above_hull_meV_per_atom": 17, "magnetic_order": "none"}, "notes_on_the_results": {"notes": ["ε∞ is 8.57 and ε₀ is 108, and 1/ε∞ − 1/ε₀, as a mean over directions, is 0.106. The longitudinal polar modes that screen most lie at about 70 meV.", "Electrons, at the zone-boundary point k = (0, 0.5, 1): the conductivity mass is 0.28, and α uses ⟨√m⟩² = 0.32. Summed over the polar modes, α is 0.89, and with a mean phonon of 65 meV the length √(ħ/2mω) is 13.5 Å. The polaron is bound by 58.2 meV, and its mass is 0.34. With the band's anisotropy, the coupling is taken to add to the polaron's mass as α = 1.04 would in a round band. By direction and band, the masses run from about 0.20 to 1.2 or more, so one mass stands for them only roughly.", "Holes, at Γ: the conductivity mass is 0.52, and α uses ⟨√m⟩² = 0.52, over 2 bands. Summed over the polar modes, α is 1.13, and with a mean phonon of 65 meV the length √(ħ/2mω) is 10.6 Å. The polaron is bound by 74.0 meV, and its mass is 0.65. By direction and band, the masses run from about 0.21 to 1.2 or more, so one mass stands for them only roughly.", "With so narrow a calculated gap, ε∞ and a light band's mass can be far off, and the polarons' values with them.", "The remaining notes are on the crystal's structure and ground state.", "The crystal lies 17 meV per atom above another structure of this formula, one from the Materials Project in space group P4/nmm.", "At its size, the gap in r²SCAN is typically 20 to 40% too narrow, by our tests, and can be under half the real one."]}, "run_times": {"this_property": ["r²SCAN DFPT Γ-point phonons, permittivity and Born charges with their ground state (4 atoms, 400 k-points, 1,350-point k-mesh for the density and further k-points of its own for the field's response): 3.5 min on 4 vCPUs (AMD EPYC).", "r²SCAN single point with band energies, 2 runs (4 atoms, 400 k-points): 9 s (bands at 56 k-points) and 10 s (bands at 98 k-points) on 4 vCPUs (AMD EPYC).", "Together these used 15 vCPU-minutes."]}}